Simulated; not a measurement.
{"material": "amorphous In₅₆Zn₂₈Al₁₆ oxide", "family": "amorphous oxide semiconductors", "design": {"base": "In", "second": "Al", "second_percent": 16, "third": "Zn", "third_percent": 28, "fourth": null, "fourth_percent": 0}, "nominal_atomic_percent": {"Al": 6.78, "In": 23.73, "O": 57.63, "Zn": 11.86}, "method": "One cell of this glass, which learned potentials quenched from the melt and DFT then relaxed. One cell's values scatter about the glass's. Springs kept the hot anions from pairing. So fast a quench leaves more disorder than a real glass has, and the composition may really crystallise or unmix. VASP then calculated the cells in r²SCAN+rVV10 at one k-point, without spin. A learned potential proposes how the ions follow a strain or a field, and directions in which it slides are pinned. That can leave one cell's modulus a fifth too high. The moduli are Voigt's averages, an upper bound. Neighbours are counted within 1.32 times the cation's usual distance to its three nearest anions, and their means are over the cations. The mean bond length averages each kind of bond's median. The formation energy is from the elements' crystals and molecules, with no correction. The electrons' responses are plain r²SCAN's. The spectrum is of independent electrons on a finer mesh, with the empty bands raised by HSE06's shift. Tauc's line is fitted where α is 30,000 to 200,000 per cm, and no gap is given where it ends well below the cells' lowest transitions. The index is at 633 nm, from ε∞ in a finite field, with that spectrum's dispersion.", "check_against_measurements": {"summary": "Against measurements on dense films and bulk glasses of oxides and oxynitrides, this method's mean error, and its root-mean-square error in a change, were: density 1% low and 5% (45 cases); Young's modulus 18% low and 21% (29 cases); index 1% high and 3% (34 cases); dielectric constant κ 3% low and 37% (76 cases); Tauc gap 13% low and 23% (31 cases, and 1 with no value). Over amorphous materials of all sorts, they were 1% high and 2% for 50 bond lengths, and 1% high and 13% for 53 coordination numbers. No formation energy or thermal conductivity was compared.", "properties": {"density": {"bar": "met", "least_change_taken_as_resolved": "12%"}, "Young's modulus": {"bar": "missed, with an error in a change of 21% (23% among films), against a bar of 11% and 64% for predicting no change", "least_change_taken_as_resolved": "26%"}, "refractive index": {"bar": "missed, with an error in a change of 4.1% among films, against a bar of 3.5% and 19% for predicting no change", "least_change_taken_as_resolved": "7%"}, "dielectric constant κ": {"bar": "missed, with an error in a change of 37% (45% among films), against a bar of 15% and 90% for predicting no change", "least_change_taken_as_resolved": "57%"}, "mean bond length": {"bar": "missed, with an error in a change of 2.7% among films, against a bar of 2% and 22% for predicting no change", "least_change_taken_as_resolved": "4%"}, "mean coordination number": {"bar": "missed, with an error in a change of 13% (15% among films), against a bar of 10% and 69% for predicting no change", "least_change_taken_as_resolved": "17%"}}}, "atoms_in_the_cell": {"Al": 7, "In": 23, "O": 56, "Zn": 11}, "density_g_per_cm3": 5.896, "youngs_modulus_gpa": 113.55, "mean_coordination": 5.0, "mean_bond_length_angstrom": 2.053, "formation_energy_ev_per_atom": -1.982, "bulk_modulus_gpa": 115.479, "shear_modulus_gpa": 42.492, "failures": [], "structure_from_the_learned_potential": {"cubic_cell_side_angstrom": 10.793, "positions_angstrom": {"Al": [[8.466, 10.758, 5.714], [2.977, 0.846, 5.589], [0.356, 2.508, 0.523], [6.031, 0.794, 9.736], [7.992, 9.152, 10.415], [4.866, 5.85, 7.118], [4.023, 3.044, 0.51]], "In": [[7.162, 5.911, 4.484], [1.422, 5.846, 1.12], [0.478, 8.884, 5.442], [8.558, 0.732, 2.295], [4.284, 3.452, 5.073], [9.63, 4.387, 2.725], [2.351, 3.289, 2.83], [7.45, 5.894, 8.287], [1.745, 6.609, 7.814], [2.529, 10.191, 8.06], [2.982, 0.261, 0.388], [9.69, 7.693, 2.25], [10.626, 10.446, 10.576], [5.283, 8.154, 9.819], [0.23, 1.768, 4.877], [6.88, 5.909, 0.726], [6.621, 9.059, 3.694], [4.244, 6.363, 2.589], [1.972, 9.216, 2.831], [8.898, 2.256, 8.356], [9.998, 5.576, 9.982], [10.093, 4.884, 6.604], [1.434, 2.788, 8.391]], "O": [[8.734, 5.929, 1.616], [5.576, 4.04, 0.234], [0.342, 5.971, 2.961], [6.901, 10.001, 5.524], [6.428, 9.916, 10.097], [2.503, 6.481, 9.791], [10.226, 1.155, 1.146], [0.031, 7.201, 0.219], [2.408, 2.42, 4.764], [7.42, 7.516, 10.038], [3.581, 9.339, 9.723], [2.63, 7.454, 1.818], [9.226, 9.727, 9.294], [8.059, 4.777, 10.023], [9.19, 0.802, 4.305], [4.66, 1.285, 5.014], [4.713, 1.394, 10.776], [0.581, 6.4, 6.008], [6.302, 3.73, 4.675], [8.072, 1.399, 6.673], [7.586, 1.63, 9.891], [10.551, 2.393, 9.604], [6.443, 6.233, 6.414], [6.142, 5.44, 2.698], [0.629, 4.841, 8.414], [3.557, 6.916, 6.815], [3.753, 10.042, 6.357], [10.717, 2.76, 6.718], [1.409, 9.629, 0.795], [4.445, 2.659, 2.387], [8.893, 4.605, 4.759], [3.474, 10.544, 2.387], [5.455, 1.081, 8.122], [8.265, 4.063, 7.419], [8.101, 7.647, 3.762], [4.411, 4.168, 6.994], [3.199, 5.022, 4.0], [5.049, 6.904, 0.649], [2.108, 2.22, 0.924], [10.756, 9.052, 3.377], [5.075, 7.744, 4.042], [5.359, 6.21, 8.796], [3.292, 3.447, 9.569], [2.746, 1.523, 7.282], [1.418, 0.047, 5.175], [0.034, 4.232, 0.714], [9.57, 9.577, 6.352], [1.088, 8.653, 7.681], [0.288, 2.948, 3.146], [3.158, 4.662, 1.27], [7.99, 2.885, 2.035], [2.218, 8.074, 4.578], [1.546, 0.509, 9.517], [6.613, 0.024, 2.621], [9.398, 6.618, 8.085], [8.794, 9.464, 1.17]], "Zn": [[9.822, 8.505, 7.943], [4.902, 0.85, 3.041], [5.608, 0.239, 6.436], [6.221, 3.459, 2.698], [7.356, 3.17, 0.162], [2.22, 8.134, 10.689], [3.904, 8.298, 5.491], [7.728, 3.085, 5.731], [1.637, 6.173, 4.406], [4.073, 5.329, 10.117], [4.324, 2.596, 8.159]]}}, "structure_relaxed_by_dft": {"cubic_cell_side_angstrom": 10.777, "positions_angstrom": {"Al": [[8.451, 10.736, 5.7], [2.98, 0.843, 5.584], [0.358, 2.509, 0.526], [6.022, 0.787, 9.739], [7.968, 9.138, 10.392], [4.853, 5.847, 7.11], [4.017, 3.04, 0.516]], "In": [[7.142, 5.904, 4.479], [1.432, 5.842, 1.113], [0.475, 8.857, 5.438], [8.545, 0.734, 2.283], [4.278, 3.446, 5.067], [9.613, 4.385, 2.722], [2.34, 3.296, 2.829], [7.437, 5.875, 8.278], [1.742, 6.596, 7.798], [2.519, 10.178, 8.043], [2.979, 0.256, 0.387], [9.678, 7.682, 2.237], [10.603, 10.444, 10.545], [5.251, 8.133, 9.799], [0.227, 1.754, 4.865], [6.87, 5.895, 0.718], [6.619, 9.042, 3.673], [4.242, 6.361, 2.577], [1.964, 9.209, 2.829], [8.875, 2.23, 8.35], [9.995, 5.561, 9.953], [10.079, 4.868, 6.589], [1.428, 2.769, 8.38]], "O": [[8.722, 5.921, 1.611], [5.569, 4.032, 0.216], [0.348, 5.956, 2.952], [6.888, 9.965, 5.512], [6.397, 9.889, 10.084], [2.495, 6.475, 9.773], [10.207, 1.157, 1.144], [0.034, 7.2, 0.206], [2.401, 2.414, 4.753], [7.415, 7.496, 10.006], [3.561, 9.332, 9.705], [2.623, 7.45, 1.813], [9.189, 9.741, 9.266], [8.055, 4.765, 10.012], [9.174, 0.79, 4.292], [4.662, 1.29, 5.013], [4.708, 1.392, 10.772], [0.58, 6.391, 5.991], [6.29, 3.736, 4.679], [8.054, 1.387, 6.662], [7.586, 1.6, 9.906], [10.522, 2.406, 9.596], [6.431, 6.23, 6.411], [6.133, 5.425, 2.687], [0.64, 4.823, 8.39], [3.548, 6.92, 6.81], [3.76, 10.035, 6.354], [10.702, 2.741, 6.708], [1.389, 9.636, 0.804], [4.435, 2.662, 2.39], [8.883, 4.595, 4.756], [3.483, 10.515, 2.379], [5.461, 1.083, 8.123], [8.254, 4.045, 7.419], [8.094, 7.63, 3.747], [4.388, 4.168, 6.99], [3.206, 5.016, 3.997], [5.06, 6.926, 0.666], [2.108, 2.213, 0.931], [10.731, 9.036, 3.375], [5.091, 7.709, 4.042], [5.341, 6.199, 8.788], [3.277, 3.433, 9.56], [2.752, 1.529, 7.27], [1.426, 0.034, 5.159], [0.047, 4.234, 0.711], [9.556, 9.559, 6.344], [1.083, 8.64, 7.676], [0.28, 2.939, 3.139], [3.164, 4.655, 1.262], [7.983, 2.884, 2.042], [2.223, 8.066, 4.572], [1.536, 0.526, 9.49], [6.606, 0.035, 2.621], [9.389, 6.597, 8.063], [8.768, 9.452, 1.165]], "Zn": [[9.794, 8.488, 7.941], [4.895, 0.85, 3.046], [5.617, 0.243, 6.436], [6.215, 3.451, 2.701], [7.354, 3.162, 0.166], [2.172, 8.136, 10.659], [3.916, 8.299, 5.472], [7.72, 3.077, 5.723], [1.648, 6.171, 4.395], [4.054, 5.313, 10.096], [4.33, 2.598, 8.16]]}}, "run_times": ["melt and quench on the learned potential PET-MAD-S 1.6 (with VASP's single points, to correct its pressure), 6 runs (97 to 99 atoms): 2,382 to 6,611 s each on 16 vCPUs (AMD EPYC).", "r²SCAN+rVV10 relaxation in VASP, 6 runs (97 to 99 atoms): 670 to 4,175 s each on 16 vCPUs (AMD EPYC).", "r²SCAN response to a field in VASP, 4 runs (97 to 99 atoms): 1,418 to 3,282 s each on 16 vCPUs (AMD EPYC, Intel Xeon).", "r²SCAN+rVV10 force constants in VASP, 4 runs (97 to 99 atoms): 1,358 to 2,202 s each on 16 vCPUs (AMD EPYC).", "r²SCAN+rVV10 elastic constants in VASP, 6 runs (97 to 99 atoms): 2,143 to 2,736 s each on 16 vCPUs (AMD EPYC, Intel Xeon).", "HSE06 levels in VASP, 4 runs (97 to 99 atoms): 186 to 472 s each on 16 vCPUs (AMD EPYC, Intel Xeon).", "r²SCAN optical spectrum in VASP, 4 runs (97 to 99 atoms): 1,346 to 2,446 s each on 16 vCPUs (AMD EPYC)."]}